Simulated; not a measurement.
{"material": "amorphous Al₅₀B₅₀ oxynitride with 23% N", "family": "silicate glasses and oxynitrides", "design": {"base": "Al", "second": "B", "second_percent": 50, "third": null, "third_percent": 0, "fourth": null, "fourth_percent": 0, "nitrogen": 23}, "nominal_atomic_percent": {"Al": 21.32, "B": 21.32, "N": 13.19, "O": 44.17}, "method": "One cell of this glass, which learned potentials quenched from the melt and DFT then relaxed. One cell's values scatter about the glass's. Springs kept the hot anions from pairing. So fast a quench leaves more disorder than a real glass has, and the composition may really crystallise or unmix. VASP then calculated the cells in r²SCAN+rVV10 at one k-point, without spin. A cell counts as relaxed if no force is over 0.15 eV/Å. A learned potential proposes how the ions follow a strain or a field, and directions in which it slides are pinned. That can leave one cell's modulus a fifth too high. The moduli are Voigt's averages, an upper bound. Neighbours are counted within 1.32 times the cation's usual distance to its three nearest anions, and their means are over the cations. The mean bond length averages each kind of bond's median. The formation energy is from the elements' crystals and molecules, whose runs had their own cutoff and k-meshes, with no correction. The electrons' responses are plain r²SCAN's. The spectrum is of independent electrons on a finer mesh, with the empty bands raised by HSE06's shift. Tauc's line is fitted where α is 30,000 to 200,000 per cm, and no gap is given where it ends well below the cells' lowest transitions. The index is at 633 nm, from ε∞ in a finite field, with that spectrum's dispersion.", "check_against_measurements": {"summary": "Against measurements on dense films and bulk glasses of oxides and oxynitrides, this method's mean error, and its root-mean-square error in a change, were: density 1% low and 5% (45 cases); Young's modulus 18% low and 21% (29 cases); index 1% high and 3% (34 cases); dielectric constant κ 3% low and 37% (76 cases); Tauc gap 13% low and 23% (31 cases, and 1 with no value). Over amorphous materials of all sorts, they were 1% high and 2% for 50 bond lengths, and 1% high and 13% for 53 coordination numbers. No formation energy or thermal conductivity was compared.", "properties": {"density": {"bar": "met", "least_change_taken_as_resolved": "12%"}, "Young's modulus": {"bar": "missed, with an error in a change of 21% (23% among films), against a bar of 11% and 64% for predicting no change", "least_change_taken_as_resolved": "26%"}, "refractive index": {"bar": "missed, with an error in a change of 4.1% among films, against a bar of 3.5% and 19% for predicting no change", "least_change_taken_as_resolved": "7%"}, "dielectric constant κ": {"bar": "missed, with an error in a change of 37% (45% among films), against a bar of 15% and 90% for predicting no change", "least_change_taken_as_resolved": "57%"}, "Tauc gap": {"bar": "missed, with an error in a change of 23%, against a bar of 9% and 39% for predicting no change", "least_change_taken_as_resolved": "26%"}, "mean bond length": {"bar": "missed, with an error in a change of 2.7% among films, against a bar of 2% and 22% for predicting no change", "least_change_taken_as_resolved": "4%"}, "mean coordination number": {"bar": "missed, with an error in a change of 13% (15% among films), against a bar of 10% and 69% for predicting no change", "least_change_taken_as_resolved": "17%"}}}, "atoms_in_the_cell": {"Al": 22, "B": 21, "N": 13, "O": 45}, "density_g_per_cm3": 2.729, "youngs_modulus_gpa": 118.373, "mean_coordination": 3.767, "mean_bond_length_angstrom": 1.668, "formation_energy_ev_per_atom": -2.427, "static_dielectric_constant": 7.026, "refractive_index": 1.713, "tauc_gap_ev": 5.652, "bulk_modulus_gpa": 95.9, "shear_modulus_gpa": 45.729, "electronic_dielectric_constant": 2.883, "hse06_gap_between_levels_at_gamma_ev": 5.376, "failures": [], "structure_from_the_learned_potential": {"cubic_cell_side_angstrom": 10.15, "positions_angstrom": {"Al": [[7.911, 8.298, 3.892], [7.31, 3.109, 5.589], [7.907, 6.158, 5.654], [9.836, 4.096, 6.749], [2.79, 3.351, 6.944], [9.065, 9.982, 1.574], [1.054, 1.104, 7.003], [4.127, 5.133, 9.246], [1.995, 5.574, 4.326], [9.414, 5.633, 2.688], [5.094, 4.534, 4.479], [4.385, 0.857, 0.163], [9.937, 9.229, 8.794], [7.31, 3.67, 8.935], [3.99, 0.04, 7.058], [1.664, 8.551, 5.511], [1.468, 6.543, 0.265], [7.401, 8.122, 0.389], [9.822, 3.16, 3.755], [2.694, 0.614, 4.589], [1.743, 9.334, 1.175], [6.966, 3.522, 2.785]], "B": [[1.712, 3.819, 9.526], [3.741, 9.183, 2.666], [5.865, 9.705, 8.562], [2.317, 6.118, 7.024], [1.473, 1.383, 0.324], [8.491, 1.781, 7.566], [3.912, 7.188, 1.188], [0.911, 7.62, 2.877], [9.948, 0.358, 4.449], [6.217, 8.218, 6.565], [7.283, 1.871, 0.697], [4.096, 7.481, 7.745], [5.053, 1.877, 4.638], [5.191, 3.329, 0.775], [5.578, 4.46, 6.851], [10.026, 7.038, 7.065], [5.485, 5.545, 1.695], [8.001, 5.807, 0.217], [5.988, 9.551, 2.248], [2.167, 8.832, 8.681], [6.444, 0.646, 6.438]], "N": [[9.377, 5.843, 6.717], [3.435, 6.198, 7.854], [3.477, 8.687, 8.124], [7.362, 1.65, 6.683], [6.1, 2.784, 4.228], [3.255, 8.331, 1.636], [1.447, 7.362, 4.146], [0.96, 0.194, 5.327], [7.333, 8.942, 2.224], [1.303, 8.241, 9.707], [6.553, 4.863, 5.843], [6.227, 9.533, 7.13], [5.19, 4.718, 0.591]], "O": [[4.231, 2.551, 0.359], [7.172, 1.99, 9.505], [2.635, 0.603, 0.266], [9.007, 3.432, 5.294], [5.777, 4.372, 8.208], [7.046, 7.791, 5.523], [0.803, 6.516, 1.957], [8.663, 3.205, 7.825], [5.323, 0.902, 5.633], [8.926, 9.622, 4.417], [6.052, 5.048, 2.884], [8.559, 6.596, 4.001], [5.172, 6.874, 1.654], [8.152, 4.49, 0.002], [5.332, 7.33, 7.083], [0.509, 0.597, 0.878], [9.978, 1.456, 3.603], [5.516, 0.299, 1.342], [3.612, 5.187, 3.953], [0.674, 4.592, 3.65], [2.879, 3.827, 8.723], [2.918, 1.51, 6.882], [2.742, 10.098, 2.961], [2.018, 5.041, 6.201], [7.334, 6.654, 9.558], [3.763, 1.99, 4.286], [9.455, 8.169, 7.479], [1.393, 9.893, 8.124], [3.279, 9.361, 5.582], [8.805, 9.163, 10.137], [0.371, 8.803, 2.337], [1.055, 4.974, 9.738], [9.485, 0.898, 7.839], [1.247, 2.642, 10.048], [3.245, 6.305, 0.339], [6.341, 2.746, 1.386], [4.436, 3.91, 6.289], [1.374, 7.223, 6.856], [8.472, 6.39, 1.374], [5.027, 9.175, 3.208], [6.171, 8.944, 9.565], [8.166, 1.35, 1.516], [0.993, 2.923, 6.911], [8.627, 3.962, 2.743], [4.943, 0.624, 8.634]]}}, "structure_relaxed_by_dft": {"cubic_cell_side_angstrom": 10.159, "positions_angstrom": {"Al": [[7.921, 8.309, 3.897], [7.311, 3.121, 5.612], [7.914, 6.163, 5.649], [9.846, 4.1, 6.743], [2.787, 3.35, 6.952], [9.078, 9.988, 1.568], [1.054, 1.1, 7.015], [4.125, 5.127, 9.253], [1.981, 5.578, 4.342], [9.412, 5.64, 2.683], [5.087, 4.544, 4.492], [4.406, 0.848, 0.147], [9.946, 9.243, 8.796], [7.324, 3.66, 8.933], [3.981, 0.063, 7.056], [1.67, 8.551, 5.521], [1.462, 6.549, 0.269], [7.411, 8.132, 0.393], [9.826, 3.168, 3.754], [2.676, 0.604, 4.572], [1.756, 9.35, 1.188], [6.963, 3.512, 2.798]], "B": [[1.7, 3.828, 9.531], [3.749, 9.191, 2.661], [5.896, 9.704, 8.571], [2.326, 6.126, 7.036], [1.483, 1.384, 0.322], [8.503, 1.78, 7.567], [3.919, 7.191, 1.181], [0.896, 7.626, 2.89], [9.958, 0.359, 4.462], [6.246, 8.224, 6.577], [7.296, 1.869, 0.703], [4.103, 7.497, 7.754], [5.052, 1.867, 4.673], [5.199, 3.335, 0.763], [5.575, 4.475, 6.862], [10.029, 7.047, 7.065], [5.483, 5.545, 1.699], [8.008, 5.815, 0.203], [6.005, 9.566, 2.244], [2.172, 8.842, 8.691], [6.472, 0.63, 6.461]], "N": [[9.39, 5.85, 6.719], [3.456, 6.207, 7.853], [3.481, 8.705, 8.126], [7.381, 1.645, 6.683], [6.092, 2.779, 4.251], [3.274, 8.345, 1.621], [1.421, 7.365, 4.161], [0.957, 0.18, 5.338], [7.342, 8.946, 2.223], [1.309, 8.248, 9.717], [6.546, 4.875, 5.847], [6.317, 9.526, 7.16], [5.188, 4.723, 0.594]], "O": [[4.257, 2.546, 0.322], [7.192, 1.988, 9.515], [2.652, 0.606, 0.27], [9.001, 3.454, 5.288], [5.787, 4.362, 8.222], [7.051, 7.797, 5.511], [0.793, 6.521, 1.958], [8.668, 3.214, 7.817], [5.317, 0.893, 5.691], [8.919, 9.643, 4.419], [6.039, 5.033, 2.891], [8.568, 6.602, 3.997], [5.184, 6.88, 1.648], [8.159, 4.496, 10.147], [5.341, 7.345, 7.082], [0.519, 0.595, 0.882], [10.007, 1.468, 3.621], [5.53, 0.315, 1.341], [3.604, 5.2, 3.97], [0.677, 4.592, 3.652], [2.867, 3.841, 8.723], [2.914, 1.515, 6.913], [2.73, 10.099, 2.949], [2.016, 5.042, 6.215], [7.352, 6.672, 9.547], [3.758, 1.97, 4.313], [9.47, 8.189, 7.471], [1.392, 9.914, 8.148], [3.275, 9.376, 5.584], [8.813, 9.174, 10.139], [0.362, 8.815, 2.338], [1.043, 4.987, 9.741], [9.498, 0.9, 7.855], [1.25, 2.646, 10.064], [3.242, 6.304, 0.336], [6.35, 2.75, 1.385], [4.432, 3.908, 6.299], [1.388, 7.238, 6.865], [8.465, 6.404, 1.369], [5.034, 9.201, 3.207], [6.159, 8.942, 9.592], [8.182, 1.347, 1.526], [0.989, 2.919, 6.902], [8.622, 3.972, 2.746], [4.96, 0.614, 8.625]]}}, "run_times": ["melt and quench on the learned potential PET-MAD-S 1.6 (with VASP's single points, to correct its pressure), 6 runs (101 to 103 atoms): 6,240 to 7,419 s each on 4 vCPUs (AMD EPYC).", "r²SCAN+rVV10 relaxation in VASP, 6 runs (101 to 103 atoms): 210 to 374 s each on 16 vCPUs (AMD EPYC, Intel Xeon).", "r²SCAN response to a field in VASP, 4 runs (101 to 103 atoms): 415 to 1,169 s each on 16 vCPUs (AMD EPYC, Intel Xeon).", "r²SCAN+rVV10 force constants in VASP, 4 runs (101 to 103 atoms): 338 to 558 s each on 16 vCPUs (AMD EPYC, Intel Xeon).", "r²SCAN+rVV10 elastic constants in VASP, 6 runs (101 to 103 atoms): 557 to 773 s each on 16 vCPUs (AMD EPYC, Intel Xeon).", "HSE06 levels in VASP, 4 runs (101 to 103 atoms): 90 to 123 s each on 16 vCPUs (AMD EPYC, Intel Xeon).", "r²SCAN optical spectrum in VASP, 4 runs (101 to 103 atoms): 359 to 457 s each on 16 vCPUs (AMD EPYC, Intel Xeon)."]}